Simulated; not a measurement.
{"formula": "MnNiPtAl", "space_group": "F-43m", "property": "optical response and colour of a metal", "method": {"name": "r²SCAN", "program": "dft", "known_error": "In our tests on 21 metals, its reflectance near 633 nm missed the measured one by 4 percentage points in the median, but by 19 to 28 in copper, TiN and AuAl₂, and in an earlier test by 38 in VN."}, "notes": ["The spectrum is that of independent particles, without local fields or spin–orbit coupling. The free electrons' damping isn't calculated, but taken as 0.1 eV. The transitions between bands are smeared by 0.1 eV, and their lifetimes, which would smooth peaks and dips, are left out.", "A reflectance is a flat surface's at normal incidence, and the colour is that of its mirror reflection in daylight. They and ε are means over polarisations. The film is free-standing and has that mean ε, and the sunlight is AM1.5G. The sphere is far smaller than the wavelength, and a value for a range is a mean over photon energy.", "These are the figures of the magnetic order that is given, and can change much with that order. The plasma energy and colour can be far off if the moments are false.", "The lowest plasmon is taken as the first energy at which ε₁ rises through zero with an ε₂ under 2, or under 5 if that zero is sharp. The strongest peak of energy loss can lie far higher. Over 8 eV ε₁ often grazes zero, so the plasmon can be many eV wide, and another zero could have counted. Its energy hasn't been tested against measurement.", "The remaining notes are on the crystal's structure and ground state.", "r²SCAN can give a metal moments that are too large, or that the real one lacks, and can choose the wrong order."], "caution": "The crystal's structure or ground state is in some doubt; see the notes after the results.", "values": {"unscreened_plasma_energy_of_free_electrons_eV": 6.72, "lowest_plasmon_eV": 17.41, "interband_onset_eV": null, "reflectance_percent": {"450 nm": 44, "550 nm": 42, "633 nm": 46, "650 nm": 47}, "permittivity_at_633_nm": {"ε1": -1.3, "ε2": 10}, "interband_ε2": {"0.5 eV": 30, "0.75 eV": 15, "1 eV": 7.6, "1.25 eV": 6.4, "1.5 eV": 6.7, "2 eV": 9.6, "3 eV": 8.9, "5 eV": 6.6}, "plasmonic_quality_−ε1/ε2_at_633_nm": 0.12, "colour_CIELAB": {"L*": 71, "a*": 2, "b*": -1, "C*": 2}, "sunlight_absorbed_by_an_opaque_piece_percent": 39, "daylight_through_a_10_nm_film_percent": 38, "absorption_of_a_small_sphere_in_water_um2_per_um3": {"400 to 700 nm": 22, "700 to 1350 nm": 8.8}, "mean_interband_ε2_from_800_to_2500_nm": 11}, "structure": {"cell": {"a": 5.993}, "sites": [["Mn", "4a", 0, 0, 0], ["Ni", "4c", 0.25, 0.25, 0.25], ["Pt", "4d", 0.75, 0.75, 0.75], ["Al", "4b", 0.5, 0.5, 0.5]], "relaxed_in": "r²SCAN", "starting_structure": "a calculated one from the Open Quantum Materials Database"}, "ground_state": {"method": "r²SCAN", "program": "dft", "energy_above_hull_meV_per_atom": 28, "magnetic_order": "ferromagnetic"}, "notes_on_the_results": {"notes": ["The mean ε₁ first rises through zero at 2.08 eV, but with an ε₂ of 10 that is too damped to count as a plasmon. The lowest zero that is sharp, or has little loss, is the plasmon at 17.41 eV.", "Up to 8 eV, the mean ε₂ of the transitions between bands has local peaks of 11 at 2.5 eV, 12 at 3.9 eV and 8.9 at 6.1 eV. It is already over 1 at 0.3 eV, the lowest energy that is looked at, so no onset is given. A clear window, in which it stays under 1 just above the plasmon, is looked for only where the plasmon lies under 5 eV.", "Between 0.5 and 5 eV, a small sphere of it in water absorbs with its most prominent peak at 3.12 eV, where its cross-section for each volume is 29 μm² per μm³ and ε is 1.3 + 8.7i. By 5 eV that cross-section has risen further, to 64. The sphere's plasmon needs ε₁ near −3.5 and a small ε₂.", "The remaining notes are on the crystal's structure and ground state.", "Another structure of this formula, one from Alexandria in space group I-4m2, lies 20 meV per atom below the crystal."]}, "run_times": {"this_property": ["r²SCAN single point with independent-particle optics (4 atoms, 16×16×16 k-mesh, 64 bands, k·p interpolation between the k-points, spin-polarised): 1.9 min on 4 vCPUs (Intel Xeon)."]}}